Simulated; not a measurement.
{"formula": "Ti2MnFe3", "space_group": "P6_3/mmc", "property": "electric field gradients and quadrupole couplings", "method": {"name": "r²SCAN", "program": "dft", "known_error": "In our tests on 74 crystals, none a known magnet or with a U, 83 quadrupole couplings lay typically 10% from the measured ones, but small ones can be far off, and in four salts with nearly degenerate d orbitals Fe's Mössbauer splittings were mostly 1.6 to 3 times too large."}, "notes": ["The gradients are for atoms at rest. Vzz is the tensor's principal value of largest size. A coupling is the size of eQVzz/h, for the isotope's tabulated quadrupole moment Q (Stone, IAEA, INDC(NDS)-0833, 2021).", "The gradients are those of the magnetic state, whose order, uneven filling of the orbitals or slight distortion can give a site a gradient or an asymmetry that the structure's symmetry forbids. Where it makes a site's atoms differ, the largest is given. An NQR line leaves out the hyperfine field of that order, which would split it.", "The remaining notes are on the crystal's structure and ground state.", "r²SCAN puts the magnetic metals Cr, Fe and Co too low in energy beside many of their compounds, so one that has been made can seem unstable, most of all where that element is among its competing phases.", "r²SCAN can give a metal moments that are too large, or that the real one lacks, and can choose the wrong order."], "caution": "Some of these results are doubtful; see the notes after them.", "values": {"sites": {"Ti": {"Vzz_1e21_V_per_m2": 0.55, "asymmetry": 0.0, "isotope": "49Ti", "quadrupole_coupling_size_MHz": 3.31, "highest_NQR_line_MHz": 0.709}, "Mn": {"Vzz_1e21_V_per_m2": -4.92, "asymmetry": 0.0, "Vzz_axis": "along c", "isotope": "55Mn", "quadrupole_coupling_size_MHz": 39.3, "highest_NQR_line_MHz": 11.8}, "Fe": {"Vzz_1e21_V_per_m2": -5.92, "asymmetry": 0.23}}}, "structure": {"cell": {"a": 4.817, "c": 8.075}, "sites": [["Ti", "4f", "1/3", "2/3", 0.0634], ["Mn", "2a", 0, 0, 0], ["Fe", "6h", 0.8308, 0.6616, 0.25]], "relaxed_in": "r²SCAN", "starting_structure": "a calculated one from the Open Quantum Materials Database"}, "ground_state": {"method": "r²SCAN", "program": "dft", "energy_above_hull_meV_per_atom": 18, "magnetic_order": "ferrimagnetic"}, "notes_on_the_results": {"notes": ["By Löwdin's projections, Mn's d orbitals hold 5.85 electrons, and dxy + dx²−y² − (dxz + dyz)/2 − dz² is −0.10, with z along the axis of Vzz. These counts move charge from anions to cations, so they compare only between sites with like neighbours, and to about 0.03 electron. A positive imbalance makes Vzz more positive, but uneven p orbitals, which aren't counted, often outweigh it.", "At Ti and Fe, a coarser mesh of k-points may change the gradient by up to a quarter, or by 0.04 × 10²¹ V/m² where it is small."]}, "run_times": {"this_property": ["r²SCAN single point with electric field gradients, 2 runs (12 atoms, spin-polarised): 21 s (600 k-points) and 40 s (1,352 k-points) on 16 vCPUs (AMD EPYC).", "r²SCAN single point (12 atoms, 600 k-points, spin-polarised): 29 s on 16 vCPUs (AMD EPYC).", "Together these used 24 vCPU-minutes."]}}